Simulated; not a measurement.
{"formula": "Sr3Ru4Ge4", "space_group": "I-43m", "property": "electric field gradients and quadrupole couplings", "method": {"name": "r²SCAN", "program": "dft", "known_error": "In our tests on 74 crystals, 83 quadrupole couplings of various elements lay typically 10% from the measured ones, and within 25% four times in five, though small ones can be far off."}, "notes": ["The gradients are for atoms at rest. Vzz is the tensor's principal value of largest size. A coupling is the size of eQVzz/h, for the isotope's tabulated quadrupole moment Q (Stone, IAEA, INDC(NDS)-0833, 2021)."], "caution": "Some of these results are doubtful; see the notes after them.", "values": {"sites": {"Sr": {"Vzz_1e21_V_per_m2": -14.1, "asymmetry": 0.0, "isotope": "87Sr", "quadrupole_coupling_size_MHz": 104, "highest_NQR_line_MHz": 17.3}, "Ru": {"Vzz_1e21_V_per_m2": -3.67, "asymmetry": 0.0, "isotope": "101Ru", "quadrupole_coupling_size_MHz": 40.8, "highest_NQR_line_MHz": 12.2}, "Ge": {"Vzz_1e21_V_per_m2": -7.75, "asymmetry": 0.0, "Vzz_axis": "along ⟨111⟩ (towards a neighbouring Ru)", "isotope": "73Ge", "quadrupole_coupling_size_MHz": 36.7, "highest_NQR_line_MHz": 6.12}}}, "structure": {"cell": {"a": 7.705}, "sites": [["Sr", "6b", 0, 0.5, 0.5], ["Ru", "8c", 0.1294, 0.1294, 0.1294], ["Ge", "8c", 0.3142, 0.3142, 0.3142]], "relaxed_in": "r²SCAN", "starting_structure": "a calculated one, made by putting other elements into a structure from the Materials Project or the Crystallography Open Database and relaxing it with the learned potential PET-OMat"}, "ground_state": {"method": "r²SCAN", "program": "dft", "energy_above_hull_meV_per_atom": 29, "magnetic_order": "none"}, "notes_on_the_results": {"notes": ["Among the atoms of Ge, Vzz lies along 4 different directions.", "By Löwdin's projections, Ge's p orbital along the axis of Vzz holds 0.95 electrons, and the two across it 0.96 each on average. These counts move charge from anions to cations, so they compare only between sites with like neighbours, and to about 0.03 electron. In our tests an imbalance of under 0.2 electron followed the gradient poorly.", "At Sr and Ru, a coarser mesh of k-points may change the gradient by up to a quarter, or by 0.04 × 10²¹ V/m² where it is small."]}, "run_times": {"this_property": ["r²SCAN single point with electric field gradients, 2 runs (11 atoms): 19 s (8×8×8 k-mesh) and 26 s (10×10×10 k-mesh) on 4 vCPUs (AMD EPYC).", "r²SCAN single point (11 atoms, 8×8×8 k-mesh): 27 s on 4 vCPUs (AMD EPYC).", "Together these used 4.8 vCPU-minutes."]}}